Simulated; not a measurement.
{"formula": "C16H14CaN2O4", "space_group": "C2/c", "property": "relaxed structure and formation energy", "method": {"name": "r²SCAN+rVV10", "program": "dft", "known_error": "On molecular and organic crystals with hydrogen in our tests, none with a Hubbard U, it put 14 formation energies 0.1 eV per atom below their measured enthalpies, and made volumes 5% too small, on average. Its competing phases and elements may have used any of our builds. Put on one zero, their energies agreed within 0.13 meV per atom in nine of ten, but about one magnetic run in fifty ended in another state."}, "notes": ["The hull is built from a list of measured and predicted phases of these elements, in the same method. Most of those were relaxed by a learned potential and then loosely by DFT, which in a few left the potential's cell as it was.", "The formation energy leaves out zero-point energy, which matters with so much hydrogen.", "An organic compound can lie far above the hull and still keep, since its bonds change only over high barriers.", "The groups are judged by their atoms' distances, and leave out bonds to metals.", "A label such as C1 counts that element's sites, in the structure's order.", "The formation energy is relative to fcc Ca, graphite, O₂ molecules, N₂ molecules and H₂ molecules.", "Our list of phases has no other structure of this formula, so none was compared.", "The gap in r²SCAN+rVV10 is typically 20 to 30% too narrow, by our tests."], "values": {"formation_energy_eV_per_atom": -0.409, "energy_above_hull_meV_per_atom": 146, "cohesive_energy_eV_per_atom": 5.25, "band_gap_eV": 2.96, "gap_is_direct": true, "least_direct_gap_eV": 2.96, "density_g_per_cm3": 1.59, "volume_Å3_per_atom": 9.53, "magnetic_order": "none", "covalent_groups_of_non_metals_per_formula_unit": {"C12H8N2": 1, "C2H3O2": 2}, "dimensions_of_bonding": 1, "is_polar": false, "nearest_neighbours_Å": {"C–H": 1.08, "C–O": 1.25, "C–N": 1.32, "C–C": 1.36, "Ca–O": 2.35}, "neighbours": {"Ca": "6 O (2 at 2.35, 2 at 2.50 and 2 at 2.55 Å) and 2 N at 2.50 Å", "C1": "1 N at 1.35 Å and 2 C at 1.42 and 1.44 Å", "C2, C5 and C7": "1 H at 1.08 to 1.09 Å and 2 C at 1.36 to 1.43 Å (C–C–C 119 to 121°)", "C3": "3 C (1 at 1.41, 1 at 1.42 and 1 at 1.43 Å)", "C4": "1 H at 1.09 Å, 1 N at 1.32 Å and 1 C at 1.40 Å (N–C–C 123°)", "C6": "3 H at 1.09 Å and 1 C at 1.51 Å", "C8": "2 O at 1.25 and 1.28 Å (122° apart) and 1 C at 1.51 Å", "O1": "1 C at 1.28 Å and 2 Ca at 2.35 and 2.50 Å", "O2": "1 C at 1.25 Å and 1 Ca at 2.55 Å", "N": "2 C at 1.32 and 1.35 Å (118° apart) and 1 Ca at 2.50 Å", "H1, H2, H3, H4, H5, H6 and H7": "1 C at 1.08 to 1.09 Å"}, "shortest_distances_of_other_pairs_Å": {"Ca–Ca": 3.99}, "lowest_mixture_of_other_formulas": [{"formula": "C", "share_of_atoms": 0.365}, {"formula": "CH4", "space_group": "I-43m", "share_of_atoms": 0.203, "formation_energy_eV_per_atom": -0.258, "structure_is_from": "the Materials Project"}, {"formula": "NH3·H2O", "space_group": "Pbca", "share_of_atoms": 0.189, "formation_energy_eV_per_atom": -0.675}, {"formula": "CaCO3", "space_group": "Pnma", "share_of_atoms": 0.135, "formation_energy_eV_per_atom": -2.484, "structure_is_from": "the Materials Project"}, {"formula": "NH3", "space_group": "P2_13", "share_of_atoms": 0.108, "formation_energy_eV_per_atom": -0.365, "structure_is_from": "the Materials Project"}], "energy_above_that_mixture_meV_per_atom": 146}, "structure": {"cell": {"a": 10.418, "b": 20.745, "c": 6.738, "beta": 104.48}, "sites": [["Ca", "4e", 0, 0.0517, 0.25], ["C", "8f", 0.0328, 0.2101, 0.3576], ["C", "8f", 0.0353, 0.3286, 0.3497], ["C", "8f", 0.07, 0.2695, 0.4586], ["C", "8f", 0.121, 0.1529, 0.6515], ["C", "8f", 0.1412, 0.2677, 0.6658], ["C", "8f", 0.1488, 0.4587, 0.9953], ["C", "8f", 0.1674, 0.209, 0.7621], ["C", "8f", 0.2286, 0.0509, 0.0821], ["O", "8f", 0.1236, 0.0208, 0.9905], ["O", "8f", 0.2316, 0.0869, 0.2319], ["N", "8f", 0.0569, 0.1529, 0.4557], ["H", "8f", 0.0667, 0.3731, 0.432], ["H", "8f", 0.0647, 0.4326, 0.9016], ["H", "8f", 0.1269, 0.4899, 0.4968], ["H", "8f", 0.1353, 0.106, 0.7254], ["H", "8f", 0.1744, 0.313, 0.7427], ["H", "8f", 0.1671, 0.4423, 0.1541], ["H", "8f", 0.2212, 0.2046, 0.9212]], "relaxed_in": "r²SCAN+rVV10", "before_relaxation": {"source": "a measured one from the Crystallography Open Database", "space_group": "C2/c", "cell": {"a": 10.649, "b": 20.781, "c": 6.874, "beta": 105.12}, "sites": [["Ca", "4e", 0, 0.0515, 0.25], ["C", "8f", 0.0329, 0.2113, 0.3565], ["C", "8f", 0.0347, 0.3286, 0.3473], ["C", "8f", 0.0699, 0.2701, 0.4567], ["C", "8f", 0.1212, 0.1543, 0.6455], ["C", "8f", 0.1393, 0.268, 0.6602], ["C", "8f", 0.1549, 0.4573, 0.9894], ["C", "8f", 0.1652, 0.2102, 0.755], ["C", "8f", 0.2241, 0.0509, 0.0823], ["O", "8f", 0.1219, 0.0196, 0.9931], ["O", "8f", 0.2254, 0.0871, 0.2269], ["N", "8f", 0.0577, 0.1537, 0.4528], ["H", "8f", 0.0608, 0.3685, 0.413], ["H", "8f", 0.0849, 0.4309, 0.9067], ["H", "8f", 0.1285, 0.4973, 0.4775], ["H", "8f", 0.138, 0.1142, 0.7139], ["H", "8f", 0.1681, 0.3067, 0.7314], ["H", "8f", 0.1724, 0.4439, 0.1305], ["H", "8f", 0.2123, 0.208, 0.8928]]}}, "measured": ["Measured at 150 K: a = 10.649 Å, b = 20.781 Å, c = 6.874 Å and β = 105.12° (Matharoo et al., Dalton transactions, 2023; COD 7712165). The relaxed volume is 4.0% smaller. In the measured cell, the relaxed fractional coordinates put every atom but H within 0.09 Å of its measured place, and every H within 0.22 Å. A measured place of H is often rough, above all where it was found with X-rays, which hardly see H and put it too near the atom that it is bonded to."], "notes_on_the_results": {"notes": ["DFT reaches this structure both by itself and after a learned potential has taken the relaxation's first steps. No distortion of lower symmetry was looked for, except any that an order of spins or orbitals brings, so the crystal may be unstable against one.", "Through its 6 O and 2 N, Ca shares edges with 2 Ca. That count leaves out C.", "The strongest bonds, judged by their lengths, form chains, and the shortest contact between those is H–H at 2.15 Å. Between atoms other than H it is C–O at 3.30 Å.", "No moments survive from a start with parallel spins.", "The band gap is direct, at Γ."]}, "run_times": {"relaxation_and_ground_state": ["The learned potential PET-MAD, first guess at the structure, which DFT may not use (74 atoms): 80 s on 4 vCPUs (AMD EPYC).", "r²SCAN+rVV10 single point, 2 runs (74 atoms, 16 k-points, spin-polarised): 17 to 19 s each on 16 vCPUs (AMD EPYC).", "r²SCAN+rVV10 relaxation, 5 runs (74 atoms): from 12 s (12 k-points, 3 steps) to 43 s (16 k-points, 13 steps) on 16 vCPUs (AMD EPYC), summing to 2.1 min.", "r²SCAN+rVV10 single point with band energies, 2 runs (74 atoms, 20 k-points): 13 s (bands at 5 k-points) and 29 s (bands at 62 k-points) on 16 vCPUs (AMD EPYC).", "Together these used 59 vCPU-minutes."]}}